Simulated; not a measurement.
{"formula": "TlLaGeSe4", "space_group": "Pbca", "property": "point defect", "of": {"defect": "N on Se's site", "site": ["Se", "8c", 0.0932, 0.6605, 0.7031]}, "method": {"name": "HSE06 supercell at one k-point, with the atoms held where r²SCAN+rVV10 left them after a search in PBEsol, and corrected for its size", "program": "VASP 6.6.1, with our DFT code for the band gap and the permittivities, and pydefect 0.10.1 for the correction", "known_error": "Only two deep acceptors' levels were checked, which were 0.06 and 0.13 eV deeper than measured; it binds localised holes less deeply than our study in r²SCAN, by up to 2 eV in the widest gaps."}, "notes": ["Only the nearest neighbours are listed, so longer bonds may be left out.", "The remaining notes are on the crystal's structure and ground state.", "The gap in r²SCAN+rVV10 is typically 20 to 30% too narrow, by our tests.", "With spin–orbit coupling a gap in r²SCAN+rVV10 is usually too narrow, so it needn't be nearer the real one than the gap without."], "caution": "Some of these results are doubtful; see the notes after them.", "structure": {"cell": {"a": 7.132, "b": 19.116, "c": 11.54}, "sites": [["Tl", "8c", 0.1695, 0.1969, 0.2476], ["La", "8c", 0.2277, 0.0664, 0.8935], ["Ge", "8c", 0.2158, 0.1134, 0.5564], ["Se", "8c", 0.0331, 0.685, 0.0015], ["Se", "8c", 0.0726, 0.5844, 0.4069], ["Se", "8c", 0.0932, 0.6605, 0.7031], ["Se", "8c", 0.1232, 0.0047, 0.6411]], "relaxed_in": "r²SCAN+rVV10", "starting_structure": "a measured one from the Crystallography Open Database"}, "values": {"host_band_gap_eV": 1.99, "stable_charges": [1, -1], "transition_levels": [{"charges": "+1/-1", "above_valence_band_eV": 0.32, "below_conduction_band_eV": 1.67}]}, "ground_state": {"method": "r²SCAN+rVV10", "program": "our DFT code", "energy_above_hull_meV_per_atom": 0, "magnetic_order": "none"}, "notes_on_the_results": {"notes": ["Charges from +1 to −1 were calculated, in a supercell of 112 atoms whose images lie 13.6 Å apart. There, at one mean-value k-point, away from Γ, VASP relaxed twelve defect structures with PBEsol, and then, with r²SCAN+rVV10, the best at each charge that the defect held. A relaxation stops, often at its first step in the second functional, once it is predicted to gain under 4 meV more in the first or 8 meV in the second, and that gain is counted. One that runs out of steps may have up to 50 meV left. The size correction (after Kumagai and Oba) uses a static permittivity taken as 14.4 to 19.1 by axis. In our DFT code's perturbation theory with r²SCAN a polar vibration is too near zero in frequency to fix the permittivity, and that vibration is taken as real and very soft. Of three sites it is on the one that is lowest at a charge of −1, by 0.19 and 0.39 eV in PBEsol. Its other charges were started only there, and on another site its levels may differ. Of the four sites that Se has, only three were calculated.", "VASP then ran HSE06 on four of the defect's structures and on the perfect cell, with the atoms held. Those are the states that were stable in r²SCAN or might become so, and the hybrid hasn't tested any other charge. The valence-band top is the perfect cell's highest level, moved by r²SCAN's step from its k-point to the true top, and the gap of 2.0 eV is HSE06's by our DFT code. These values leave out spin–orbit coupling, which narrows the ground state's gap by 0.13 eV.", "As the Fermi level rises through the gap, the defect's charge goes from +1 to −1. (+1/−1) lies 0.32 eV above the valence-band top and 1.67 eV below the conduction-band bottom. It takes more than one electron at once (negative U), and there the charge 0 lies 0.18 eV higher.", "Counting from the valence-band top, the study from r²SCAN+rVV10's energies, in the same gap, has (+1/0) at 0.15 eV; (0/−1) at 0.23 eV. That study's energy at a charge of 0 isn't plain r²SCAN's, whose self-interaction tends to spread a carrier. The trapped hole's energy is taken from its orbital, as calculated in the same structure without that carrier.", "At a charge of −1, it has 1 Ge at 1.83 Å and 2 La at 2.43 Å, where Se had 1 Ge at 2.35 Å and 2 La at 3.12 Å, and lies 0.8 Å off the site, and one Tl atom has moved 1.2 Å towards the defect's site. At a charge of +1, it has 1 Ge at 1.91 Å, 1 Se at 1.91 Å and 2 La at 2.58 to 2.80 Å, where Se had 1 Ge at 2.35 Å and 2 La at 3.12 Å, and lies 0.9 Å off the site, and one Se atom has moved 1.7 Å towards the defect's site.", "At a charge of +1 at least one starting structure didn't settle, or rearranged the whole cell, and is left out.", "The remaining notes are on the crystal's structure and ground state.", "The ground state's band edges weren't searched for again with spin–orbit coupling, so its gap with that may be too wide."]}, "run_times": {"this_property": ["Our DFT code, r²SCAN single point (56 atoms, 6 k-points): 1.7 min on 4 vCPUs (Intel Xeon).", "Our DFT code, r²SCAN single point (56 atoms, 30 k-points): 59 s on 16 vCPUs (Intel Xeon).", "Our DFT code, r²SCAN single point with band energies, 5 runs (56 atoms): from 33 s (6 k-points, bands at 23 k-points) to 1.8 min (6 k-points, bands at 42 k-points) on 16 vCPUs, summing to 4.8 min.", "Our DFT code, HSE06 single point with band energies (56 atoms, 4 k-points, bands at 3 k-points): 17 min on 32 vCPUs (Intel Xeon).", "Our DFT code, r²SCAN DFPT Γ-point phonons, permittivity and Born charges with their ground state (56 atoms, 12 k-points, further k-points of its own for the field's response): 16 min on 16 vCPUs (Intel Xeon).", "pydefect, finite-size charge corrections, 16 runs: 2 to 8 s each on 4 vCPUs, summing to 46 s.", "Its runs, timed or not, include those on the perfect crystal, and the semilocal search for the defect's structures."]}}